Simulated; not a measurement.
{"formula": "Cu2GeSe3", "space_group": "Cc", "property": "surface energy and work function", "of": {"face": "(0 0 1)", "terminations": ["2 Cu, with Ge at 0.12 Å beneath it as cut", "3 Se, with Ge at 0.72 Å beneath it as cut"]}, "method": {"name": "r²SCAN on a slab", "program": "dft", "known_error": "In our r²SCAN tests, work functions were 0.2 eV too low on average and up to 0.7 (37 faces of 16 crystals), and five elements' mean surface energies within 21% of measurement; compounds' are untested."}, "notes": ["The surface stress is rough: in our test on one face of a metal, it went from 0.8 to 1.9 N/m with the mesh and the thickness.", "The cut breaks 5.0 Cu–Se (2.39 to 2.40 Å) and 2.5 Ge–Se (2.51 Å) bonds per nm², for the two new faces together.", "The slab's two sides differ, so its energy and stress are their means, and any pair of numbers is in the order of the terminations.", "The slab is bare and stoichiometric. A learned potential (PET-OMat) chose its cut and starting positions, from which r²SCAN relaxed it, with its middle held. A reconstruction may have been missed, and no other thickness was tried.", "The remaining notes are on the crystal's structure and ground state.", "r²SCAN puts Cu's and Ag's filled d levels too high, so such a compound's gap is typically 0.6 to 1.1 eV too narrow, and can close."], "caution": "Some of these results are doubtful; see the notes after them.", "structure": {"cell": {"a": 6.784, "b": 11.822, "c": 6.826, "beta": 109.16}, "sites": [["Cu", "4a", 0, 0.0842, 0], ["Cu", "4a", 0.0117, 0.2521, 0.5025], ["Ge", "4a", 0.0228, 0.4129, 0.0196], ["Se", "4a", 0.3798, 0.0847, 0.1314], ["Se", "4a", 0.3851, 0.2498, 0.6321], ["Se", "4a", 0.3931, 0.4151, 0.1281]], "relaxed_in": "r²SCAN", "starting_structure": "a measured one from the Crystallography Open Database", "slab": {"atoms": 24, "thickness_A": 12.9, "surface_cell": {"a": 6.78, "b": 6.81, "gamma": 60.2}}}, "values": {"mean_surface_energy_J_per_m2": 0.35, "work_function_eV": [4.67, 5.91], "mean_tensile_surface_stress_averaged_over_directions_N_per_m": 0.5, "outer_atoms_move_out_from_slab_middle_A": [{"Cu": -0.66}, {"Se": 0.0}]}, "ground_state": {"method": "r²SCAN", "program": "dft", "energy_above_hull_meV_per_atom": 12, "magnetic_order": "none"}, "notes_on_the_results": {"notes": ["The atoms of so soft a crystal can stay where the learned potential left them, with forces under the limit, so the outer atoms' moves are unsure."]}, "run_times": {"this_property": ["The learned potential PET-OMat, first guess at the structure, which DFT may not use (12 atoms): 7 s on 4 vCPUs (Intel Xeon).", "The learned potential PET-OMat, screening and relaxations of candidate slabs, 3 runs (at most 112 atoms): from 47 s (1 face) to 5.4 min (15 faces) on 16 vCPUs, summing to 7.2 min.", "r²SCAN relaxation in a fixed cell, 5 runs (cell with vacuum): from 80 s (24 atoms, 36 k-points, 5 steps) to 3.1 min (48 atoms, 18 k-points, 6 steps) on 16 vCPUs, summing to 11 min.", "r²SCAN single point, 9 runs: from 50 s (12 atoms, 704 k-points) to 2.0 min (24 atoms, 384 k-points) on 16 vCPUs (AMD EPYC), summing to 13 min.", "r²SCAN single point with band energies, 3 runs (cell with vacuum): from 99 s (24 atoms, 64 k-points, bands at 20 k-points) to 4.7 min (48 atoms, 32 k-points, bands at 17 k-points) on 16 vCPUs, summing to 8.1 min.", "Together these used 10 vCPU-hours.", "These runs were for 5 cuts of its faces together."]}}